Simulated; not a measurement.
{"formula": "Sc2Mo3O12", "space_group": "Pbcn", "property": "vacancy", "of": {"defect": "O vacancy", "site": ["O", "8d", 0.0909, 0.0824, 0.1706], "charge": 0}, "method": {"name": "r²SCAN supercell, relaxed in a fixed cell", "program": "dft", "known_error": "In 25 pure metals the vacancy's energy was 0.3 eV from the measured one on average and up to 1.1 eV off, and O's in twelve oxides 0.8 eV and up to 1.9; no alloy or metallic compound was checked, and of magnetic compounds only two oxides, whose O vacancies were 0.3 and 0.9 eV too high."}, "notes": ["It is in a supercell of 136 atoms that repeats every 13.6 Å.", "In the compound the chemical potential of O is at most its element's, and wherever it is lower, the vacancy costs less by as much.", "Only the neutral defect was calculated, though in a crystal with a gap a charged one may cost less.", "An element's sites are numbered in the order in which the structure lists them.", "The remaining notes are on the crystal's structure and ground state.", "In a wide-gap oxide of Ti, V, Nb, Ta, Mo or W, the gap in r²SCAN is typically 0 to 15% below the measured edge of absorption, by our tests."], "structure": {"cell": {"a": 13.296, "b": 9.591, "c": 9.686}, "sites": [["Sc", "8d", 0.119, 0.2492, 0.0349], ["Mo", "4c", 0, 0.9753, 0.25], ["Mo", "8d", 0.1447, 0.3968, 0.3804], ["O", "8d", 0.0275, 0.3231, 0.4225], ["O", "8d", 0.0592, 0.13, 0.8749], ["O", "8d", 0.0909, 0.0824, 0.1706], ["O", "8d", 0.1402, 0.4216, 0.9074], ["O", "8d", 0.1709, 0.3638, 0.2049], ["O", "8d", 0.2386, 0.3226, 0.4859]], "relaxed_in": "r²SCAN", "starting_structure": "a calculated one from the Materials Project"}, "values": {"formation_energy_with_its_atom_put_in_its_element_eV": 5.27, "the_same_with_no_atom_moved_eV": 5.61, "element_as": "O₂ molecules", "change_of_net_moment_muB": 0.0}, "ground_state": {"method": "r²SCAN", "program": "dft", "energy_above_hull_meV_per_atom": 0, "magnetic_order": "none"}, "notes_on_the_results": {"notes": ["Of the sites that DFT relaxed, the cheapest is O3.", "Relaxing moves the nearest atoms: 1 Mo by 0.03 Å inwards; 1 Sc by 0.02 Å inwards.", "The crystal's gap in r²SCAN is 4.05 eV, and the vacancy leaves 2.0 electrons in it, about 2.8 eV above the valence band.", "A learned potential (PET-OMat) gave DFT its first guesses, and found no other low minimum by pushing the atoms around this vacancy. From the undistorted crystal, DFT reached the same energy. Also relaxed: O1, at the same energy (its largest move is O's 0.47 Å and its highest filled level lies about 2.7 eV above the valence band); O4, 0.01 eV higher (its largest move is O's 0.32 Å and its highest filled level lies about 2.8 eV above the valence band); O2, 0.03 eV higher (its largest move is O's 0.41 Å and its highest filled level lies about 2.8 eV above the valence band); O5, 0.03 eV higher; O6, 0.06 eV higher."]}, "run_times": {"this_property": ["The learned potential PET-OMat, relaxations of a supercell with a vacancy (135 atoms, 6 defect positions): 7.9 min on 16 vCPUs (AMD EPYC).", "r²SCAN relaxation in a fixed cell, 11 runs (4 k-points): from 66 s (136 atoms, 7 steps) to 4.0 min (135 atoms, 8 steps) on 16 vCPUs, summing to 24 min.", "r²SCAN relaxation in a fixed cell, 3 runs (135 atoms, 4 k-points): from 5 s (6 steps) to 6 s (7 steps) on one H100 GPU, summing to 17 s.", "r²SCAN single point, 19 runs (135 atoms): from 71 s (9 k-points) to 2.6 min (4 k-points, spin-polarised) on 16 vCPUs, summing to 35 min.", "r²SCAN single point, 13 runs (135 atoms, 4 k-points, spin-polarised): 5 to 6 s each on one H100 GPU, summing to 75 s.", "r²SCAN single point, 8 runs: from 30 s (68 atoms, 8 k-points) to 11 min (135 atoms, 4 k-points) on 4 vCPUs, summing to 27 min.", "Together these used 20 vCPU-hours and 92 s of an H100.", "Its runs, timed or not, include those on the perfect crystal, but not any shared ones behind its element's energy."]}}